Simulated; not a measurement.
{"step": "Ge–H + H in a bond of the channel → bare Ge + H₂, in a cell of charge +1", "site": "a dangling bond on Ge, backed by three Ge", "place": "1.1 Å into the Ge from interface 2, Ge(001) under SiO₂", "stack": "SiO₂ on Ge(001)", "series": ["H that takes the H off one passivated site (at H99, a dangling bond on Ge, backed by three Ge) in a stack of SiO₂ on Ge(001), by that H", "the step X–H + H in a bond of the channel → bare X + H₂, in a cell of charge +1 (X is the site's own atom), at the dangling bonds in a stack of SiO₂ on Ge(001)"], "model": "The clean cell has 201 atoms and is 11.4 × 11.4 Å in the plane. It repeats 17 Å of Ge and 12 Å of amorphous SiO₂, with no vacuum. In the plane the Ge has r²SCAN's lattice constant (a = 5.677 Å). The film is one small, fully bonded network of about 2.2 g/cm³, which stands in for the glass. The channel's atoms with one, two and three bonds to O number 2, 5 and 0 at interface 1, and 2, 6 and 0 at interface 2. The cell is one of 48 networks that were annealed by switching bonds under a model of springs, with four H atoms on chosen sorts of site. The learned potential PET-MAD relaxed the lowest, and r²SCAN chose among eight for a low energy, a clean gap, a small field in the channel and a usual density. The cell was aged until 47 anneals and pushes with PET-MAD proposed nothing that r²SCAN put 0.01 eV lower. r²SCAN then relaxed its atoms and its period. A real interface has many local structures, and this is only one.", "method": "Plane-wave PAW DFT in our DFT code, with waves that fade out about a cutoff of 510 eV and end at 561, the one k-point (¼, ¼, ¼) and 0.01 eV of Gaussian smearing. A model of springs sketched routes for this step, with its possible partners and the sides from which they meet. A learned potential followed those, and proposed 2 routes. The meta-GGA r²SCAN took a single point at each one's top, and relaxed the ends of each, with all atoms free in a fixed lattice. It ran a climbing-image nudged elastic band of five inner images on 2 of them, and the one with about the lowest top is given, with a preference for the named bonds and for low ends. The screened hybrid HSE06 then relaxed that route's ends and band again. The values in the double range-separated hybrid HISS are single points on HSE06's structures. A charge's periodic images are removed by this study's own solution of Komsa and Pasquarello's model for layered dielectrics. A band edge is the bulk's in the same functional, lined up by the potential in its layer. Every functional's start, top and end were solved with a search for lower electronic states. This is one step at one site of one model, and another mechanism can be lower. The energies have no vibrations, tunnelling or temperature.", "known_errors": "Against 10 measured activation energies of H₂'s reaction with dangling bonds and of the H's loss, with zero-point terms, HSE06 was 0.35 eV off on average (16% of their size). That missed our marks, but beat predicting no change between like cases. The others' mean misses were: HISS 0.36 eV (17%), r²SCAN 0.39 eV (18%). At the Si and Ge of a channel, its barriers counted from H₂ in the gas were on average 0.33 eV too low (21%), and its energies to free an H atom 0.48 eV too high (18%). Some of the measured barriers count from H₂ dissolved in the oxide, which could move that first error by 0.1 eV (6%) either way. Those are all in Si, SiGe, SiC or SiO₂, and no other material's, passivant's or step's energy was checked. In 162 cases drawn at random, a wider search from another seed found a top over 0.1 eV lower in r²SCAN for 11, by up to 1.05 eV (65% of its barrier). In 124 cases, VASP's r²SCAN barrier on the same structures differed by 0.01 eV on average (0.9%). A site alone was relaxed once from the clean stack's structure, with no search for lower forms. ", "notes": ["In HSE06, HISS and r²SCAN the end has two holes in the stack's own bands, or on atoms further from the site. Its energy then may depend on this thin cell, so no barrier or reaction energy uses it."], "conventions": "The reaction energy is the end's less the start's. Each is this route's own local minimum, with the reactants or the products side by side, and their lowest form can lie well under it. Atoms keep their numbers in the clean stack, but for added ones and the site's own H, which follow those, and z runs across the layers. Each near atom is given in one periodic image, so a bond may cross the cell's edge. An IAO charge is an atom's charge in our DFT code's intrinsic atomic orbitals. This thin cell's gap is wider than the bulk's, so it can hold a carrier on atoms that it would leave in a thick layer.", "bonds_in_HSE06": {"broken": ["Ge2–H202", "Ge2–H203", "Ge13–H203"], "formed": ["Ge2–Ge13", "H202–H203"]}, "barrier_eV": {"HSE06": 0.93, "HISS": 1.05, "r²SCAN": 0.93}, "eV over the neutral dangling bond alone, H₂ in the gas and a hole at the valence edge of Ge": {"start": {"HSE06": 0.31, "HISS": 0.11, "r²SCAN": 0.48}, "top": {"HSE06": 1.25, "HISS": 1.15, "r²SCAN": 1.42}}, "agreement_of_the_functionals": {"spread_of_the_barrier": "0.12 eV, or 13% of HSE06's barrier"}, "paths": {"HSE06": {"distance_along_it_angstrom": [0.0, 1.19, 2.65, 4.04, 5.94, 7.46, 8.6], "uncorrected_energy_eV": [0.0, 0.92, 0.1, 0.09, 0.12, 0.01, 0.0], "lengths_angstrom": {"Ge2–Ge13": [3.17, 2.62, 2.43, 2.42, 2.42, 2.56, 2.56], "Ge2–H202": [1.53, 1.63, 1.96, 2.57, 3.93, 3.68, 3.75], "Ge2–H203": [1.68, 1.68, 2.14, 2.63, 3.81, 3.64, 3.61], "Ge5–H203": [3.11, 3.03, 3.92, 4.78, 5.82, 6.55, 6.67], "Ge13–H203": [1.72, 2.06, 3.4, 4.28, 5.56, 6.06, 6.08], "H202–H203": [2.39, 1.15, 0.78, 0.76, 0.75, 0.74, 0.75]}}, "r²SCAN": {"distance_along_it_angstrom": [0.0, 1.24, 2.61, 3.99, 5.84, 7.17, 8.39], "uncorrected_energy_eV": [0.0, 0.92, 0.18, 0.12, -0.25, -0.34, -0.34], "lengths_angstrom": {"Ge2–Ge13": [3.2, 2.62, 2.43, 2.42, 2.52, 2.55, 2.55], "Ge2–H202": [1.52, 1.63, 1.96, 2.52, 2.97, 3.72, 4.04], "Ge2–H203": [1.67, 1.69, 2.14, 2.5, 2.88, 3.64, 3.87], "Ge5–H203": [3.11, 3.04, 3.86, 4.75, 5.6, 6.54, 6.82], "Ge13–H203": [1.72, 2.07, 3.34, 4.17, 5.19, 6.05, 6.3], "H202–H203": [2.42, 1.14, 0.78, 0.75, 0.74, 0.74, 0.74]}}}, "hydrogen's_vibrations_in_r²SCAN": {"moving_atoms_with_all_others_held": ["H202", "H203"], "harmonic_modes_per_cm": {"start": [361, 525, 530, 843, 1581, 2128], "top": ["1166i", 408, 475, 773, 1538, 1794], "end": ["105i", 64, 92, 140, 272, 4396]}, "zero_point_energy_to_add_eV": {"barrier": {"H": -0.061, "D": -0.043}, "reverse_barrier": {"H": 0.001, "D": 0.001}, "reaction_energy": {"H": -0.062, "D": -0.044}}}, "rates": {"about": "Estimates as (kT/h) exp(−barrier/kT), with any zero-point term above, and with no entropy or tunnelling. They are for atoms that already lie as at that end, so the supply of a reactant isn't in them. A barrier under 0.15 eV has none, nor has a path with no top between its ends, or an end that is held or that lies over a dip. The isotope ratio is from the harmonic partition functions of the modes above. An error of 0.1 eV is a factor of 18 at 125 °C, and of 6 at 400 °C.", "forward at 125 °C": {"log10_per_second": {"HSE06": 1.9, "HISS": 0.4, "r²SCAN": 1.9}, "spread_in_decades": 1.5, "rate_over_that_with_D_for_every_moving_H": 1.9}, "forward at 400 °C": {"log10_per_second": {"HSE06": 6.6, "HISS": 5.7, "r²SCAN": 6.6}, "spread_in_decades": 0.9, "rate_over_that_with_D_for_every_moving_H": 1.6}}, "electrons_in_HSE06": {"gap of Ge, eV": 0.67, "start": {"iao_charges": {"H202": 0.03, "H203": -0.07, "Ge2": 0.28, "Ge5": 0.95, "Ge13": 0.1}, "localised orbitals over the valence edge of Ge": [{"eV": 0.66, "spin": "both", "filling": 0.0, "largest_shares": {"Ge13": 0.14, "Ge2": 0.1, "H203": 0.09, "Ge30": 0.04}}]}, "top": {"iao_charges": {"H202": 0.08, "H203": 0.14, "Ge2": 0.12, "Ge5": 0.93, "Ge13": -0.08}}, "end": {"iao_charges": {"H202": 0.01, "H203": -0.01, "Ge2": 0.04, "Ge5": 0.93, "Ge13": -0.08}}}, "ends_in_HSE06": {"start": [{"atom": "H202", "bonds_angstrom": {"Ge2": 1.525}}, {"atom": "H203", "bonds_angstrom": {"Ge2": 1.676, "Ge13": 1.715}, "bond_angles_degrees": [138.7]}, {"atom": "Ge2", "bonds_angstrom": {"H202": 1.525, "H203": 1.676, "Ge12": 2.442, "Ge1": 2.464}, "bond_angles_degrees": [96.5, 100.3, 109.5, 110.3, 114.7, 122.7]}, {"atom": "Ge5", "bonds_angstrom": {"O148": 1.745, "O184": 1.756, "Ge13": 2.428, "Ge14": 2.433}, "bond_angles_degrees": [102.1, 107.1, 109.0, 110.0, 110.8, 117.7]}, {"atom": "Ge13", "bonds_angstrom": {"H203": 1.715, "Ge5": 2.428, "Ge18": 2.431, "Ge21": 2.442}, "bond_angles_degrees": [95.8, 104.8, 106.9, 112.9, 117.0, 117.5]}], "end": [{"atom": "H202", "bonds_angstrom": {"H203": 0.746}}, {"atom": "H203", "bonds_angstrom": {"H202": 0.746}}, {"atom": "Ge2", "bonds_angstrom": {"Ge12": 2.551, "Ge13": 2.556, "Ge1": 2.577}, "bond_angles_degrees": [88.1, 89.0, 93.3]}, {"atom": "Ge5", "bonds_angstrom": {"O148": 1.757, "O184": 1.764, "Ge13": 2.467, "Ge14": 2.485}, "bond_angles_degrees": [101.4, 102.9, 109.3, 111.4, 112.3, 118.2]}, {"atom": "Ge13", "bonds_angstrom": {"Ge18": 2.437, "Ge21": 2.462, "Ge5": 2.467, "Ge2": 2.556}, "bond_angles_degrees": [97.6, 104.3, 105.2, 107.2, 114.3, 124.3]}]}, "near_atoms_in_HSE06_angstrom": {"start": {"H203": [-0.07, -0.04, 0.76], "H202": [-1.27, 0.63, -1.2], "Ge2": [-1.63, 0.29, 0.24], "Ge13": [0.73, -0.96, 1.96], "O156": [1.1, 0.31, -2.37], "O165": [1.04, 2.61, -1.13], "O148": [2.3, -1.63, -1.0], "Ge5": [1.8, -2.5, 0.43], "Si122": [1.97, -1.07, -2.47], "Si116": [1.63, 1.85, -2.44], "Ge1": [-3.02, -1.73, 0.5], "Ge12": [-2.29, 1.98, 1.88], "O184": [0.64, -3.64, -0.23], "Ge21": [2.14, 0.64, 3.14], "Ge18": [-0.81, -2.27, 3.32], "O191": [-3.23, -2.3, -1.18], "Ge10": [-2.11, -3.62, 1.76], "O187": [-2.8, 3.78, -0.77], "Ge4": [-0.45, -4.86, 0.44], "Ge17": [-3.66, 0.57, 3.3], "Ge3": [-3.84, 3.28, 0.56], "O162": [0.21, -0.42, -5.07], "Ge9": [-4.94, -0.8, 1.71], "Ge14": [3.52, -3.68, 1.69], "O155": [-4.92, 2.11, -0.21], "Ge29": [0.71, -3.7, 4.59], "Si105": [-0.64, 0.13, -6.31], "Ge23": [2.13, -5.12, 3.14], "O151": [-1.02, 1.69, -6.06], "O143": [5.33, 1.01, -3.8], "O159": [-2.01, -0.72, -6.45], "O182": [-3.13, 3.42, -5.74]}, "top, those over 0.1 Å from the start": {"H203": [0.0, 0.0, 0.0], "H202": [-0.74, 0.4, -0.79], "Ge2": [-1.57, 0.16, 0.59], "Ge13": [0.52, -0.83, 1.81], "Ge1": [-3.06, -1.83, 0.54], "Ge12": [-2.28, 2.07, 1.94]}, "end, those over 0.1 Å from the start": {"H203": [-2.62, 1.06, -3.23], "H202": [-2.95, 0.4, -3.31], "Ge2": [-1.15, 0.32, -0.02], "Ge13": [0.39, -0.72, 1.74], "Ge5": [1.7, -2.4, 0.49], "Ge1": [-2.82, -1.59, 0.43], "Ge12": [-2.14, 1.82, 1.79], "O184": [0.69, -3.7, -0.14], "Ge21": [2.04, 0.54, 3.06], "Ge9": [-4.85, -0.85, 1.7], "O155": [-4.99, 2.17, -0.12]}}, "other_routes_in_r²SCAN": ["Its top lies 0.02 eV over the given one's."], "run_times": ["r²SCAN relaxation in our DFT code (201 atoms): 65 s on 16 vCPUs (AMD EPYC).", "r²SCAN single point with a search for lower states in our DFT code, 5 runs (200 to 202 atoms): 143 to 398 s each on 16 vCPUs (AMD EPYC, Intel Xeon).", "sketches of the reaction's routes from a model of springs: 5 s on 2 vCPUs (AMD EPYC).", "searches for saddles and their ends with a learned potential, and not DFT (202 atoms): 49 s on one shared H100.", "r²SCAN single point in our DFT code, 2 runs (202 atoms): 62 to 74 s each on 16 vCPUs (AMD EPYC, Intel Xeon).", "r²SCAN relaxation of a reaction's end in our DFT code, 5 runs (200 to 202 atoms): 216 to 1,083 s each on 16 vCPUs (Intel Xeon).", "r²SCAN elastic band in our DFT code, 2 runs (202 atoms): 2,936 to 4,754 s each on 16 vCPUs (AMD EPYC, Intel Xeon).", "HSE06 relaxation in our DFT code (201 atoms): 404 s on 16 vCPUs (AMD EPYC).", "HSE06 single point with a search for lower states in our DFT code (201 atoms): 45 s on one H200.", "HSE06 relaxation of a reaction's end in our DFT code, 2 runs (202 atoms): 469 to 737 s each on 16 vCPUs (AMD EPYC, Intel Xeon).", "HSE06 elastic band in our DFT code (202 atoms): 4,156 s on 32 vCPUs (AMD EPYC).", "HSE06 single point with a search for lower states in our DFT code, 4 runs (200 to 202 atoms): 40 to 42 s each on one H100.", "HSE06 relaxation of a reaction's end in our DFT code (200 atoms): 579 s on 32 vCPUs (Intel Xeon).", "HISS single point with a search for lower states in our DFT code, 4 runs (200 to 202 atoms): 54 to 82 s each on one H100.", "HISS single point with a search for lower states in our DFT code (201 atoms): 64 s on one H200.", "r²SCAN displacements of hydrogen in our DFT code, 3 runs (202 atoms): 443 to 815 s each on 16 vCPUs (Intel Xeon)."]}